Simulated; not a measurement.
{"title": "HF breaking the Si–Si chain bond of (*Si)(*SiH)₂SiCl, on Si(110), with one H on each top Si atom", "sort": "cleavage of a chain bond", "process": "chemical etching, by neutral molecules or atoms in a vacuum, with no ions, light or solvent", "equation": "(*Si)(*SiH)₂SiCl + HF(g) → (*Si)(*SiH)SiClF + *SiH₂", "notation": "A star marks an atom that is bound to the rest of the solid, a dot a dangling bond, and (g) one molecule or atom in the gas.", "surface": "Si(110), with one H on each top Si atom. On the reacting Si atom, Cl took the place of H.", "molecules": ["HF, hydrogen fluoride"], "series": [{"series": "A molecule breaks one of a surface atom's bonds (the proton's relay: none; the surface: Si(110), with one H on each top Si atom; the site: 1; the bond: to *SiH (a chain bond); the atom's end groups: Cl; the atom's bonds to the solid: 3)", "what_changes": "the etchant", "here": "HF"}, {"series": "A molecule breaks one of a surface atom's bonds (the etchant: HF; the proton's relay: none; the surface: Si(110), with one H on each top Si atom; the site: 1; the bond: to *SiH (a chain bond); the atom's bonds to the solid: 3)", "what_changes": "the atom's end groups", "here": "Cl"}, {"series": "A molecule breaks one of a surface atom's bonds (the etchant: HF; the proton's relay: none; the atom's end groups: Cl; the atom's bonds to the solid: 3; the kind of bond: one to the solid)", "what_changes": "the surface and its site, and where an atom has unlike bonds the one that breaks", "here": "Si(110), with one H on each top Si atom; site 1; (*Si)(*SiH)₂SiCl; bond to *SiH (a chain bond)"}], "method": {"slab": "The slab was cut from the bulk crystal, with 5 atomic layers and an H-capped back. The lowest layer and its H are held. For this record DFT relaxed all but the 24 held atoms of the slab's 84 (Si₆₀H₂₃Cl), in a periodic cell of 11.53 by 10.87 Å at 90° (1.25 nm²) that is 25 Å high. The cell's sides and the held atoms' places were set beforehand, with our DFT code, another plane-wave PAW code.", "dft": "Plane-wave PAW DFT in VASP 6.6.1, with a cutoff of 500 eV, a 2×2 mesh of k-points shifted from Γ by 0.5 and 0.5 of a step, Gaussian smearing of 0.01 eV and a dipole correction. Each gas is one molecule in a box, at the same cutoff. The PAW datasets are VASP's Cl_h, F_GW_new, H_GW and Si, whose projectors are applied in real space on slabs. Structures were converged on r²SCAN+rVV10's own forces, to 0.03 eV/Å unless a doubt says otherwise, by our optimiser, in which a learned potential only chooses the next point. Each energy is then a single point from a fresh start, with its total moment held at a whole number. Where a closed shell on a slab had orbitals that polarise easily, or a narrow gap, a start with opposed moments was tried too, and a triplet if that won, if the gap was narrow or, in r²SCAN+rVV10, if one atom had filled and empty levels close together. A molecule with a small gap was tried at other total moments. Other methods began from r²SCAN+rVV10's moments, and on a slab kept an open shell's total. The lowest state is given, and that search can miss a lower one. The values in HSE06-D3(BJ), rev-vdW-DF2 and RPBE are such single points on r²SCAN+rVV10's structures, and not those methods' own minima or saddles. RPBE has no dispersion term, so can put a state that dispersion binds, as it does a large adsorbed molecule, far too high. Short launches in RPBE start each run, seed its spins, and print the charges of r²SCAN+rVV10's orbitals, which they then hold still. Their energies and forces, of which VASP can warn, aren't used. HSE06's exact exchange is on VASP's coarser grid (PRECFOCK = Fast), which by an estimate puts about 1% of such cases off by 0.02 to 0.05 eV, or over 10% of a small value.", "search": "Paths were searched with the potential PET-MAD (PET-MAD-S 1.6, learned from r²SCAN without spin), with D3(BJ) added. From 2 choices of reacting atoms it relaxed 98 poses with the bonds half made, tried to climb from 4 of them to saddles, and drove the bonds from 10 other starts, and found 3 paths, repeats included. 2 of the lowest paths were then tried in DFT. The record gives one that runs downhill from the gas if there is one, and otherwise the lowest, preferring those without side reactions. Each saddle has a negative curvature in DFT, and was followed down on both sides. A lower path, or another reaction altogether, may exist. Any barrier between the gas and the path's start wasn't searched for in DFT. Beside those counts, a second search from 23 new starts, with another learned potential, offered DFT one further path.", "clusters": "A value “on a cluster” is the slab's in HSE06-D3(BJ), plus the named method's less HSE06-D3(BJ)'s on H14ClFSi6, which is cut from each structure around the reacting atoms, with H on its 10 cut bonds. A gas is its own cluster. Those runs are PySCF's, all-electron and scalar-relativistic (X2C), with density fitting and no counterpoise correction. The functionals are in x2c-TZVPPall with added diffuse functions, and the VV10 and rVV10 terms are evaluated on densities that were converged without them. CCSD(T) is on restricted Hartree–Fock orbitals in x2c-TZVPPall, with a frozen core, and without the empty natural orbitals that MP2 and HSE06 hardly fill. MP2 adds those orbitals and the step to x2c-QZVPPall with diffuse functions, without extrapolating. Whatever the cluster leaves out, such as most of a molecule's binding by dispersion, stays the hybrid's. As a test of the cut, the change from r²SCAN+rVV10 to HSE06-D3(BJ) in the barrier differs by 0.00 eV between cluster and slab, or 0% of that value. In six steps of deposition, ωB97M-V's values on a cluster lay a mean 0.07 eV (6%) from its values on the whole slab in our DFT code, mostly binding more, and 0.19 eV (25%) for one adsorption.", "zero_point_terms": "They are harmonic, from the vibrations of 12 atoms at and around the reacting bonds, with all the others held. DFT's are from central differences of 0.03 Å, which soften the turning of an X–H, so that a free H₂'s or HF's reads up to about 200i cm⁻¹. "}, "known_errors": ["Where 17 saddles from the same search were set against experiments, mostly for small molecules on silicon and metals, r²SCAN+rVV10's energy from the gas was off by 0.38 eV on average (70% of their mean size), and too low in 16. Against seven measured activation energies of eliminations from silanes, halodisilanes and germanes in the gas, r²SCAN+rVV10 with zero-point terms was off by 0.18 eV on average (8%), and missed our mark on the changes between like reactions (0.28 eV off, or about 100% of their mean size). On those molecules ωB97M-V (7%) and CCSD(T) (5%) met our marks. The highest step of one atom's removal didn't predict the measured activation energies of eight whole etches of Si and SiO₂, and missed our mark. Three of those, all by halogens or their atoms, had a stage for which no path to a stable product was found, and the other five were off by 0.8 eV on average (about 80%). These checks, and any counts of repeated searches, are from calculations in our DFT code, another code. The quickest 26 of 28 steps that were searched afresh in both codes had the same sort of outcome, though in one a search found only a part of the path. Their r²SCAN+rVV10 barriers and other energies differed by a mean 0.018 eV (under 2%), and by at most 0.05 eV but for two reaction energies (0.13 and 0.28 eV), whose searches probably found different products. The other 2 weren't compared.", "In a random 44 steps with a whole barrier, a harder search from another seed moved that by a mean 0.04 eV (3%), and lowered no highest saddle by over 0.05 eV, but in two it found only a barrier 0.3 or 0.5 eV (5 or 48%) higher. Of eight with a partial or stray path, it lowered one by 1.05 eV (75% of those barriers' mean). Of 11 with no barrier, it gave a saddle in one. ", "Energies are electronic ones, extrapolated to no smearing, with no zero-point, thermal or entropy terms and no spin–orbit coupling. They hold for this slab and coverage, and the slab's size wasn't varied for this case."], "reacting_bonds": {"mechanism_searched": "The reacting Si atom gains F, and the Si atom from which it parts gains H.", "site_and_mechanism": "directly", "bonds_to_form": ["Si49–F85", "Si58–H86"], "bonds_to_break": ["F85–H86", "Si49–Si58"]}, "outcome": "One saddle was found on the path.", "values": [{"quantity": "barrier", "definition": "The energy of the saddle less that of the adsorbed complex. The path itself starts 0.10 eV above the latter, and no barrier between those two was calculated.", "eV": {"r²SCAN+rVV10": 2.12, "CCSD(T) on a cluster": 2.49, "HSE06-D3(BJ)": 2.32, "rev-vdW-DF2": 2.02, "RPBE": 2.3, "ωB97M-V on a cluster": 2.35}, "agreement": "The slab's 3 methods with dispersion span 0.30 eV, or 14% of r²SCAN+rVV10's value.", "zero_point_term_to_add_eV": {"r²SCAN+rVV10": -0.13}}, {"quantity": "saddle's energy from the gas", "definition": "The energy of the saddle less that of the reactants apart. It's negative where the saddle lies below the gas's level.", "eV": {"r²SCAN+rVV10": 1.88, "CCSD(T) on a cluster": 2.31, "HSE06-D3(BJ)": 2.11, "rev-vdW-DF2": 1.8, "RPBE": 2.22, "ωB97M-V on a cluster": 2.14}, "agreement": "The slab's 3 methods with dispersion agree on the sign, and span 0.31 eV, or 16% of r²SCAN+rVV10's value. RPBE, without dispersion, has the same sign as r²SCAN+rVV10.", "zero_point_term_to_add_eV": {"r²SCAN+rVV10": -0.07}}, {"quantity": "reverse barrier", "definition": "The energy of the saddle less that of the path's end.", "eV": {"r²SCAN+rVV10": 1.69, "CCSD(T) on a cluster": 2.04, "HSE06-D3(BJ)": 1.76, "rev-vdW-DF2": 1.52, "RPBE": 1.43, "ωB97M-V on a cluster": 2.0}, "agreement": "The slab's 3 methods with dispersion span 0.24 eV, or 14% of r²SCAN+rVV10's value.", "zero_point_term_to_add_eV": {"r²SCAN+rVV10": -0.11}}, {"quantity": "adsorption energy", "definition": "The energy of the adsorbed complex less that of the reactants apart. It's negative where the gas binds, before it reacts. Only places near the reacting sites were searched.", "eV": {"r²SCAN+rVV10": -0.24, "CCSD(T) on a cluster": -0.17, "HSE06-D3(BJ)": -0.21, "rev-vdW-DF2": -0.22, "RPBE": -0.07, "ωB97M-V on a cluster": -0.21}, "agreement": "The slab's 3 methods with dispersion agree on the sign, and span 0.03 eV, or 12% of r²SCAN+rVV10's value. RPBE, without dispersion, has the same sign as r²SCAN+rVV10.", "zero_point_term_to_add_eV": {"r²SCAN+rVV10": 0.05}}, {"quantity": "reaction energy", "definition": "The energy of the path's end less that of the reactants apart. It's negative where the step releases energy. The product is the minimum in which this path ends, and may not be the lowest.", "eV": {"r²SCAN+rVV10": 0.19, "CCSD(T) on a cluster": 0.27, "HSE06-D3(BJ)": 0.35, "rev-vdW-DF2": 0.28, "RPBE": 0.79, "ωB97M-V on a cluster": 0.14}, "agreement": "The slab's 3 methods with dispersion agree on the sign, and span 0.16 eV, or 84% of r²SCAN+rVV10's value. RPBE, without dispersion, has the same sign as r²SCAN+rVV10.", "zero_point_term_to_add_eV": {"r²SCAN+rVV10": 0.04}}, {"quantity": "reaction energy to the lowest product found", "definition": "The same equation's energy, to the lowest product found, which another step's search on this surface had reached, and DFT relaxed again here. No path to that product was calculated. This case's series take this value. Its route or site: directly. In it Si49 is bonded to F85, Cl84, Si56 and Si46; Si58 is bonded to H86, H81, Si40 and Si51; F85 is bonded to Si49; H86 is bonded to Si58.", "eV": {"r²SCAN+rVV10": -0.12, "HSE06-D3(BJ)": 0.07, "rev-vdW-DF2": -0.01, "RPBE": 0.49}, "agreement": "The slab's 3 methods with dispersion disagree on the sign, and span 0.19 eV, or 158% of r²SCAN+rVV10's value. RPBE, without dispersion, has the opposite sign to r²SCAN+rVV10."}], "rate_constants": {"about": "log₁₀ of rates in s⁻¹ over one saddle at one site, by harmonic transition-state theory. Each takes its method's energies, and r²SCAN+rVV10's quantum vibrations of the atoms that the zero-point terms cover, with those under 50 cm⁻¹ raised to that. The spread is that of the methods with dispersion. It isn't the whole error, since tunnelling, other paths, anharmonic motion and the other atoms' entropy are left out. None is given where a barrier is too low for the theory, or from a molecule that the method binds by under 3kT. They haven't been checked against measurements, and aren't rates of growth or etching.", "tables": [{"of": "From the gas over the saddle. It's for a free site and an ideal gas at 1 Torr, and holds while adsorbed molecules mostly desorb again. None is given where they would mostly fill the site.", "rates": [{"celsius": 25, "log10_per_second": {"r²SCAN+rVV10": -27.5, "CCSD(T) on a cluster": -34.8, "HSE06-D3(BJ)": -31.4, "rev-vdW-DF2": -26.2, "RPBE": -33.3, "ωB97M-V on a cluster": -31.9}, "spread_in_decades": 8.6}, {"celsius": 250, "log10_per_second": {"r²SCAN+rVV10": -14.5, "CCSD(T) on a cluster": -18.6, "HSE06-D3(BJ)": -16.7, "rev-vdW-DF2": -13.7, "RPBE": -17.8, "ωB97M-V on a cluster": -17.0}, "spread_in_decades": 4.9}, {"celsius": 600, "log10_per_second": {"r²SCAN+rVV10": -7.4, "CCSD(T) on a cluster": -9.9, "HSE06-D3(BJ)": -8.7, "rev-vdW-DF2": -6.9, "RPBE": -9.4, "ωB97M-V on a cluster": -8.9}, "spread_in_decades": 3.0}]}, {"of": "From the adsorbed complex over the saddle. The molecule can desorb instead, so this doesn't rank gases by how readily they react.", "rates": [{"celsius": 25, "log10_per_second": {"r²SCAN+rVV10": -21.9, "CCSD(T) on a cluster": -28.1, "HSE06-D3(BJ)": -25.4, "rev-vdW-DF2": -20.3, "RPBE": null, "ωB97M-V on a cluster": -25.8}, "spread_in_decades": 7.8}, {"celsius": 250, "log10_per_second": {"r²SCAN+rVV10": -7.5, "CCSD(T) on a cluster": null, "HSE06-D3(BJ)": -9.5, "rev-vdW-DF2": -6.6, "RPBE": null, "ωB97M-V on a cluster": -9.7}}]}, {"of": "Backwards from the path's end over the saddle.", "rates": [{"celsius": 25, "log10_per_second": {"r²SCAN+rVV10": -13.9, "CCSD(T) on a cluster": -19.8, "HSE06-D3(BJ)": -15.1, "rev-vdW-DF2": -11.1, "RPBE": -9.6, "ωB97M-V on a cluster": -19.1}, "spread_in_decades": 8.7}, {"celsius": 250, "log10_per_second": {"r²SCAN+rVV10": -2.2, "CCSD(T) on a cluster": -5.6, "HSE06-D3(BJ)": -2.9, "rev-vdW-DF2": -0.6, "RPBE": 0.2, "ωB97M-V on a cluster": -5.2}, "spread_in_decades": 5.0}, {"celsius": 600, "log10_per_second": {"r²SCAN+rVV10": 4.0, "CCSD(T) on a cluster": 2.0, "HSE06-D3(BJ)": 3.6, "rev-vdW-DF2": 5.0, "RPBE": 5.5, "ωB97M-V on a cluster": 2.3}, "spread_in_decades": 3.0}]}]}, "states": {"about": "All of these are r²SCAN+rVV10's, unless a key names another method. An atom's number is its place in the cell, and a bonded neighbour is any atom within about 1.3 times the sum of the covalent radii, which at a saddle can be a mere contact. Energies count from the surface before the step, with any arriving gas far away. An imaginary wavenumber is from DFT's curvature along a direction that the optimiser's model gave, so its size is roughly a lower limit. Stiff vibrations are the harmonic ones above 1300 cm⁻¹, of the atoms around the reacting bonds alone. A slab's gap and edges are those of the whole thin slab at its k-points, surface states and underside included, so they aren't the material's own. Those points omit Γ, so they can overstate even the slab's gap, and serve only to compare states. Where a molecule has no bound empty level, its LUMO is a state of its box. The dipole is the whole cell's, and is positive where its positive end is on top. Bader's charges are left out where their basins were doubtful, and on a slab with covalent bonds between like atoms, where their signs can mislead. Hirshfeld's are on another scale, and are usually several times smaller. ", "in_order": [{"state": "the surface before the step", "is": "a minimum", "lengths_Å": {"Si49–Si58": 2.34}, "stiff_vibrations_per_cm": [2150, 2152, 2155], "bonded_neighbours_Å": {"Si49": "Cl84 2.09, Si58 2.34, Si56 2.34, Si46 2.35", "Si58": "H81 1.49, Si49 2.34, Si51 2.34, Si40 2.34"}, "hirshfeld_charges_e": {"Si49": 0.1, "Si58": 0.06}, "gap_eV": {"r²SCAN+rVV10": 2.08, "HSE06-D3(BJ)": 2.51}, "band_edges_from_the_vacuum_eV": {"r²SCAN+rVV10": {"highest_filled": -5.47, "lowest_empty": -3.39}, "HSE06-D3(BJ)": {"highest_filled": -5.71, "lowest_empty": -3.2}}, "dipole_e_Å": -0.11}, {"state": "the arriving gas", "is": "a molecule of HF", "lengths_Å": {"F85–H86": 0.92}, "stiff_vibrations_per_cm": [4055], "bonded_neighbours_Å": {"F85": "H86 0.92", "H86": "F85 0.92"}, "hirshfeld_charges_e": {"F85": -0.22, "H86": 0.22}, "homo_lumo_gap_eV": {"r²SCAN+rVV10": 9.72, "HSE06-D3(BJ)": 10.73}}, {"state": "the adsorbed complex", "is": "a minimum off the path, the lowest that was found with the gas whole, which may lie at another site", "energy_eV": -0.24, "lengths_Å": {"F85–H86": 0.93, "H86–Cl84": 2.21, "F85–Cl84": 3.12}, "stiff_vibrations_per_cm": [2153, 2170, 2171, 3783], "bonded_neighbours_Å": {"Cl84": "Si49 2.12", "F85": "H86 0.93", "H86": "F85 0.93"}, "hirshfeld_charges_e": {"Cl84": -0.04, "F85": -0.22, "H86": 0.13}, "gap_eV": {"r²SCAN+rVV10": 2.08, "HSE06-D3(BJ)": 2.52}, "dipole_e_Å": -0.31}, {"state": "the path's start", "is": "a minimum", "energy_eV": -0.14, "lengths_Å": {"Si49–F85": 3.85, "Si58–H86": 2.86, "F85–H86": 0.93, "Si49–Si58": 2.34}}, {"state": "the saddle", "is": "a saddle", "energy_eV": 1.88, "lengths_Å": {"Si49–F85": 1.94, "Si58–H86": 1.69, "F85–H86": 1.31, "Si49–Si58": 2.66}, "angles_deg": {"H86–F85–Si49": 61, "Si58–Si49–F85": 79, "F85–H86–Si58": 178, "Si49–Si58–H86": 40}, "imaginary_wavenumber_per_cm": 881, "stiff_vibrations_per_cm": [1487, 2094, 2163, 2176], "bonded_neighbours_Å": {"Si49": "H86 1.74, F85 1.94, Cl84 2.08, Si56 2.34, Si46 2.49, Si58 2.66", "Si58": "H81 1.51, H86 1.69, Si51 2.32, Si40 2.33, Si49 2.66", "F85": "Si49 1.94", "H86": "Si58 1.69, Si49 1.74"}, "hirshfeld_charges_e": {"Si49": 0.19, "Si58": 0.09, "F85": -0.19, "H86": 0.02}, "gap_eV": {"r²SCAN+rVV10": 2.03, "HSE06-D3(BJ)": 2.47}, "dipole_e_Å": -0.24}, {"state": "the path's end", "is": "a minimum", "energy_eV": 0.19, "lengths_Å": {"Si49–F85": 1.63, "Si58–H86": 1.51, "F85–H86": 2.26, "Si49–Si58": 3.1}, "stiff_vibrations_per_cm": [2006, 2155, 2175, 2199], "bonded_neighbours_Å": {"Si49": "F85 1.63, Cl84 2.10, Si56 2.36, Si46 2.41", "Si58": "H81 1.49, H86 1.51, Si40 2.29, Si51 2.33", "F85": "Si49 1.63", "H86": "Si58 1.51"}, "hirshfeld_charges_e": {"Si49": 0.25, "Si58": 0.14, "F85": -0.17, "H86": -0.09}, "gap_eV": {"r²SCAN+rVV10": 2.04, "HSE06-D3(BJ)": 2.47}, "dipole_e_Å": -0.19}]}, "structures": {"about": "Positions in Å of the reacting groups and the atoms that hold them, with the vacuum along +z. The minima and saddles are r²SCAN+rVV10's. The slab is periodic in its plane, so two bonded atoms may be printed a cell apart.", "the path's start": "Si40 7.69 6.81 12.94; Si46 5.76 2.72 12.97; Si49 5.75 4.14 14.85; Si51 9.62 4.08 14.88; Si56 3.82 5.46 14.87; Si58 7.70 5.43 14.83; H81 7.72 6.32 16.05; Cl84 5.78 3.00 16.60; F85 5.87 6.48 17.90; H86 6.55 6.35 17.28", "the saddle": "Si40 7.66 6.81 12.88; Si46 5.81 2.85 13.11; Si49 5.63 4.20 15.20; Si51 9.64 4.01 14.84; Si56 3.71 5.50 14.88; Si58 7.89 5.54 14.82; H81 8.24 6.54 15.89; Cl84 5.68 2.49 16.38; F85 5.76 5.15 16.88; H86 6.68 5.35 15.97", "the path's end": "Si40 7.79 6.95 12.80; Si46 5.70 2.65 13.12; Si49 5.44 3.76 15.25; Si51 9.61 4.14 14.83; Si56 3.81 5.44 14.95; Si58 7.83 5.64 14.68; H81 7.55 6.38 15.93; Cl84 4.40 2.71 16.74; F85 6.78 3.80 16.16; H86 6.54 4.98 14.25"}, "run_times": ["search for the step's paths with the learned potential PET-MAD and D3(BJ) (86 atoms): 808 s on 16 vCPUs (Intel Xeon).", "starts for a second search with the learned potential PET-MAD and D3(BJ) (86 atoms): 226 s on 8 vCPUs (AMD EPYC).", "searches for saddles and their ends with a learned potential, and not DFT (86 atoms): 41 s on one shared H100.", "single points on a second search's paths with the learned potential PET-MAD and D3(BJ) (86 atoms): 32 s on 4 vCPUs (AMD EPYC).", "single points of a molecule or a capped cluster in HSE06-D3(BJ), ωB97M-V, r²SCAN+rVV10, in a triple-zeta basis, in PySCF, 5 runs (2 to 22 atoms): 10 to 229 s each on 8 vCPUs (AMD EPYC).", "CCSD(T) of a molecule or a capped cluster in a triple-zeta basis, with MP2 in a quadruple-zeta one, in PySCF, 4 runs (20 to 22 atoms): 307 to 823 s each on 16 vCPUs (AMD EPYC, Intel Xeon).", "CCSD(T) of a molecule or a capped cluster in a triple-zeta basis, with MP2 in a quadruple-zeta one, in PySCF (2 atoms): 10 s on 8 vCPUs (AMD EPYC)."]}